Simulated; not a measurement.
{"formula": "Ba5SrCa5", "space_group": "P-6m2", "property": "Bader charges", "method": {"name": "r²SCAN, with Bader's analysis of the density", "program": "our DFT code", "known_error": "In our tests on over 100 crystals, our DFT code's and VASP's mean charges of an element differed by 0.01 e in the median, and by about 0.3 e at most, in perchlorates, where our DFT code's match a calculation with all the electrons."}, "notes": ["Sites are numbered by element in the order of the structure's list, and are given only where an element's atoms differ by 0.05 e or more.", "A Bader charge is not an oxidation state: in a salt it's usually smaller, and in an alloy it also counts how the atoms share the space.", "Our own script averages the atoms' charges, and gives any maximum of the density on a bond between two like atoms of a non-metal or metalloid to those atoms.", "Electrons between the atoms, as in an electride, count as an atom's unless the density has a maximum there."], "caution": "The crystal's structure or ground state is in some doubt; see the notes after the results.", "values": {"mean_charges_e": {"Ba": 0.62, "Sr": -0.35, "Ca": -0.51}, "charges_of_unlike_sites_e": {"Ba1": -0.03, "Ba2": 0.74, "Ba3": 0.82, "Ca1": -1.27, "Ca2": -0.01}, "mean_basin_volumes_Å3": {"Ba": 52.6, "Sr": 79.7, "Ca": 58.2}, "electrons_outside_the_atoms_per_formula_unit": 0.18}, "structure": {"cell": {"a": 7.388, "c": 13.482}, "sites": [["Ba", "1a", 0, 0, 0], ["Ba", "2h", "1/3", "2/3", 0.3215], ["Ba", "2i", "2/3", "1/3", 0.1915], ["Sr", "1c", "1/3", "2/3", 0], ["Ca", "2g", 0, 0, 0.271], ["Ca", "3k", 0.8313, 0.1687, 0.5]], "relaxed_in": "r²SCAN", "starting_structure": "a calculated one from the Alexandria database"}, "ground_state": {"method": "r²SCAN", "program": "our DFT code", "energy_above_hull_meV_per_atom": 75, "magnetic_order": "antiferromagnetic"}, "notes_on_the_results": {"notes": ["The density has maxima away from the nuclei, whose 0.18 electrons per formula unit belong to no atom.", "The remaining notes are on the crystal's structure and ground state.", "DFT often gives a metal weak moments that the real one lacks, so this one's may not be real."]}, "run_times": {"this_property": ["Our DFT code, r²SCAN single point with Bader charges, 2 runs (22 atoms, 98 k-points, spin-polarised): 3.9 to 6.0 min each on 16 vCPUs (AMD EPYC)."]}}